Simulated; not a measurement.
{"formula": "ZnP", "space_group": "Pbca", "property": "orbital make-up of the electronic states", "method": {"name": "r²SCAN, with Löwdin's projections of the states", "program": "our DFT code", "known_error": "In our tests on 61 crystals, our DFT code and VASP agreed within 0.05 eV on a centre and 1 point on a share nine times in ten, but another choice of orbitals often changes a share by 10 to 60% of itself, and typically moves a centre by 0.1 eV, or by 0.3 for an early metal's d and 0.7 for a metal's p."}, "notes": ["Our DFT code projects the states on free atoms' orbitals, made orthogonal by Löwdin's method, and our own script averages over energy, so counts and shares are approximate.", "A shell's centre is the mean energy of the middle 80% of its filled states, over all its element's atoms, and its marks are the means around their 10% and 90% points. Its count includes its share of the bonds, so a formally empty shell has one too.", "In our tests against measurement (in arXiv:1505.05245 and arXiv:2007.11150), r²SCAN put the d states of Zn and Cd 1.6 to 3.2 eV too high.", "Energies are from the valence-band top, and states are counted down to −17 eV. A shell may have gaps between its marks, so its centre is a mean and needn't be a level. Weight in a distant band can pull a mark far out, and the centre too.", "The shares of the highest filled and the lowest empty state are means over any states that are degenerate with them. Those within 0.3 eV can differ, since a flatter band nearby can outweigh that state."], "caution": "Some of these results are doubtful; see the notes after them.", "values": {"filled_shells": {"Zn 3d": {"electrons_per_atom": 10.0, "centre_eV": -7.5, "lower_mark_eV": -7.9, "upper_mark_eV": -6.9}, "P 3p": {"electrons_per_atom": 4.2, "centre_eV": -3.72, "lower_mark_eV": -8.0, "upper_mark_eV": -1.1}}, "shares_within_0.3_eV_of_the_valence_band_top_percent": {"P 3p": 85, "Zn 3d": 5, "the rest": 10}, "shares_within_0.3_eV_of_the_conduction_band_bottom_percent": {"P 3p": 25, "Zn 3d": 1, "the rest": 74}, "shares_of_the_highest_filled_state_percent": {"P 3p": 88, "Zn 3d": 5, "the rest": 7}, "shares_of_the_lowest_empty_state_percent": {"P 3p": 23, "Zn 3d": 1, "the rest": 77}}, "structure": {"cell": {"a": 5.404, "b": 6.97, "c": 7.292}, "sites": [["Zn", "8c", 0.0305, 0.1186, 0.1359], ["P", "8c", 0.1309, 0.5675, 0.9052]], "relaxed_in": "r²SCAN", "starting_structure": "a calculated one, made by putting other elements into a structure from the Materials Project or the Crystallography Open Database and relaxing it with the learned potential PET-OMat"}, "ground_state": {"method": "r²SCAN", "program": "our DFT code", "energy_above_hull_meV_per_atom": 43, "magnetic_order": "none"}, "notes_on_the_results": {"notes": ["The rest of the states lies in shells that aren't named, such as most elements' outer s, or in no orbital, as between the atoms. At the conduction-band bottom it is so large that the named shells are a poor description. Most metals' empty p shells aren't projected on, so their neighbours' counts and shares take in part of that weight.", "The remaining notes are on the crystal's structure and ground state.", "At its size, the gap in r²SCAN is typically 20 to 40% too narrow, by our tests, and can be under half the real one."]}, "run_times": {"this_property": ["Our DFT code, r²SCAN single point with density of states (16 atoms, 80 k-points, 640-point k-mesh for the density of states): 20 s on 16 vCPUs (AMD EPYC)."]}}